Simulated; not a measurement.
{"formula": "Pt2SnBi", "space_group": "Pmmn", "property": "Mössbauer parameters", "of": {"nucleus": "119Sn"}, "method": {"name": "r²SCAN", "program": "dft", "known_error": "In our tests its isomer shifts missed 27 measured ones by 0.12 mm/s on average, and its splittings were typically a quarter off, and too large for tin(II)."}, "notes": ["The parameters are for atoms at rest. Velocities are for the γ ray of 23.87 keV. The splitting has the sign of eQVzz, for the excited level's tabulated quadrupole moment Q of −132 mb (Stone, IAEA, INDC(NDS)-0833, 2021).", "The isomer shift is against CaSnO₃ or SnO₂, from the density at the nucleus by a straight line that is fitted to the measured shifts of 27 sites. How well it ranks similar crystals hasn't been tested.", "Spin–orbit coupling is left out, which can move the gradients at and beside Pt, Sn and Bi. In our tests it moved some heavy elements' by next to nothing, and Bi's in Bi₂Se₃ by over half."], "caution": "The crystal's structure or ground state is in some doubt; see the notes after the results.", "structure": {"origin_choice": 2, "cell": {"a": 4.193, "b": 5.534, "c": 7.469}, "sites": [["Pt", "4e", 0.25, 0.5026, 0.2324], ["Sn", "2a", 0.25, 0.25, 0.9209], ["Bi", "2b", 0.25, 0.75, 0.5823]], "relaxed_in": "r²SCAN", "starting_structure": "a guess, made by putting other elements into another crystal's structure, and relaxing or resizing it with learned potentials"}, "values": {"sites": {"Sn": {"isomer_shift_mm_per_s": 1.73, "quadrupole_splitting_mm_per_s": -0.51, "Vzz_1e21_V_per_m2": 6.15, "asymmetry": 0.11, "Vzz_axis": "along b"}}}, "ground_state": {"method": "r²SCAN", "program": "dft", "energy_above_hull_meV_per_atom": 3, "magnetic_order": "none"}, "notes_on_the_results": {"notes": ["By Löwdin's projections, Sn's valence shell holds 1.50 s and 2.53 p electrons, of which the p orbital along the axis of Vzz holds 0.80 electrons, and the two across it 0.87 each on average. These counts move charge from anions to cations, so they compare only between sites with like neighbours, and to about 0.03 electron. In our tests an imbalance of under 0.2 electron followed the gradient poorly. In a few test crystals an s electron was worth about +3.6 mm/s of shift, and a p electron −0.4.", "The remaining notes are on the crystal's structure and ground state.", "Learned potentials relaxed some other structures of this formula and put them higher, and DFT didn't calculate them, so one may still be lower."]}, "run_times": {"this_property": ["r²SCAN single point with electric field gradients, 2 runs (8 atoms): 16 s (1,056 k-points) and 28 s (2,288 k-points) on 16 vCPUs (AMD EPYC).", "r²SCAN single point (8 atoms, 504 k-points): 33 s on 4 vCPUs (AMD EPYC).", "Together these used 14 vCPU-minutes."]}}